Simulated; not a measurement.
{"formula": "Ba3SrMg", "space_group": "Pm-3m", "property": "electric field gradients and quadrupole couplings", "method": {"name": "r²SCAN", "program": "dft", "known_error": "In our tests on 74 crystals, none a known magnet or with a U, 83 quadrupole couplings lay typically 10% from the measured ones, but small ones can be far off, and in four salts with nearly degenerate d orbitals Fe's Mössbauer splittings were mostly 1.6 to 3 times too large."}, "notes": ["The gradients are for atoms at rest. Vzz is the tensor's principal value of largest size. A coupling is the size of eQVzz/h, for the isotope's tabulated quadrupole moment Q (Stone, IAEA, INDC(NDS)-0833, 2021). A site's number counts its element's sites in the structure's order."], "caution": "Some of these results are doubtful; see the notes after them.", "values": {"sites": {"Ba1": {"Vzz_1e21_V_per_m2": 0.11, "asymmetry": 0.0, "isotope": "137Ba", "quadrupole_coupling_size_MHz": 0.603, "highest_NQR_line_MHz": 0.301}, "Ba2": {"Vzz_1e21_V_per_m2": 2.44, "asymmetry": 0.04, "isotope": "137Ba", "quadrupole_coupling_size_MHz": 13.9, "highest_NQR_line_MHz": 6.97}, "Sr": {"Vzz_1e21_V_per_m2": -2.73, "asymmetry": 0.0, "isotope": "87Sr", "quadrupole_coupling_size_MHz": 20.1, "highest_NQR_line_MHz": 3.36}, "Mg": {"Vzz_1e21_V_per_m2": -0.93, "asymmetry": 0.16, "Vzz_axis": "along ⟨100⟩", "isotope": "25Mg", "quadrupole_coupling_size_MHz": 4.46, "highest_NQR_line_MHz": 1.33}}}, "structure": {"cell": {"a": 9.301}, "sites": [["Ba", "1a", 0, 0, 0], ["Ba", "8g", 0.2781, 0.2781, 0.2781], ["Sr", "3d", 0.5, 0, 0], ["Mg", "3c", 0, 0.5, 0.5]], "relaxed_in": "r²SCAN", "starting_structure": "a calculated one from the Alexandria database"}, "ground_state": {"method": "r²SCAN", "program": "dft", "energy_above_hull_meV_per_atom": 85, "magnetic_order": "ferrimagnetic"}, "notes_on_the_results": {"notes": ["At Ba1, Ba2 and Sr, a coarser mesh of k-points may change the gradient by up to a quarter, or by 0.04 × 10²¹ V/m² where it is small.", "The gradients are those of the magnetic state, whose order, uneven filling of the orbitals or slight distortion can give a site a gradient or an asymmetry that the structure's symmetry forbids. Where it makes a site's atoms differ, the largest is given. Vzz runs from −0.93 to −0.31 at Mg, from −0.08 to +0.11 at Ba1, from +1.60 to +2.44 at Ba2 and from −2.73 to −0.27 at Sr. An NQR line leaves out the hyperfine field of that order, which would split it.", "The remaining notes are on the crystal's structure and ground state.", "Another structure of this formula, one from Alexandria in space group C2/m, lies 61 meV per atom below the crystal.", "DFT often gives a metal weak moments that the real one lacks, so this one's may not be real.", "In its magnetic order, a distortion strains the crystal by up to 0.3% and shifts atoms by up to 0.04 Å, which is averaged out in the structure that is given."]}, "run_times": {"this_property": ["r²SCAN single point with electric field gradients, with its SCF unconverged, 2 runs (60 atoms, 32 k-points, spin-polarised): 43 to 55 min each on 16 vCPUs.", "r²SCAN single point with electric field gradients (60 atoms, 32 k-points, spin-polarised): 60 min on 32 vCPUs (AMD EPYC).", "Together these used 58 vCPU-hours."]}}